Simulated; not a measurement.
{"formula": "Ba2CaTeO6", "space_group": "Fm-3m", "property": "point defect", "of": {"defect": "Li on Ca's site"}, "method": {"name": "r²SCAN supercell at one k-point, searched from several starting structures in PBEsol, relaxed in VASP, given its energies by single points in our DFT code, corrected for its size, and set against HSE06's band edges", "program": "VASP 6.6.1 for the supercells' structures, with our DFT code for their energies, our DFT code for the band edges and the permittivity, and pydefect 0.10.1 for the correction", "known_error": "Twenty-four acceptors' levels were 0.26 eV from measured ones on average, and mostly too deep, and localised holes were up to 0.8 eV too deep; formation energies were 0.5 eV off for Schottky and Frenkel pairs, nearly all in halides, and a like calculation of neutral oxygen vacancies was 0.8 eV off. All those tests but the oxygen vacancies' had VASP's energies for the supercells, and not our DFT code's. The cells weren't relaxed again in our DFT code, which would usually change the energies only slightly. A capture's relaxation and emission peak are more sensitive to that."}, "notes": ["Charges from +1 to −1 were calculated, in a supercell of 60 atoms whose images lie 10.3 Å apart. There, at one mean-value k-point, away from Γ, VASP relaxed nine defect structures with PBEsol, and then, with r²SCAN, the best at each charge that the defect held. A relaxation stops, often at its first step in the second functional, once it is predicted to gain under 4 meV more in the first or 8 meV in the second, and that gain is counted. One that runs out of steps may have up to 50 meV left. The size correction (after Kumagai and Oba) uses a static permittivity of 17.1.", "The remaining notes are on the crystal's structure and ground state.", "The gap in r²SCAN is typically 20 to 30% too narrow, by our tests."], "caution": "Some of these results are doubtful; see the notes after them.", "structure": {"cell": {"a": 8.409}, "sites": [["Ba", "8c", 0.25, 0.25, 0.25], ["Ca", "4a", 0, 0, 0], ["Te", "4b", 0.5, 0.5, 0.5], ["O", "24e", 0.2705, 0, 0]], "relaxed_in": "r²SCAN", "starting_structure": "a calculated one from the Materials Project"}, "values": {"host_band_gap_eV": 5.22, "stable_charges": [0, -1], "further_charges_may_be_stable": true, "transition_levels": [{"charges": "0/-1", "above_valence_band_eV": 0.82, "below_conduction_band_eV": 4.4, "kind": "hole localised at the defect"}], "formation_energy_with_fermi_level_at_valence_band_top_eV": {"+1": null, "0": 1.02, "-1": 1.84}, "formation_energy_with_fermi_level_in_mid_gap_eV": -0.77, "growth_for_these_energies": {"favours_the_defect": "most", "chemical_potentials_from_elements_at_0_K_eV": {"Li": -2.69, "Ca": -6.52}, "in_equilibrium_with": ["O₂ gas at 1000 K and 1 bar", "solid Ba₃TeO₆ (structure by analogy)", "solid Li₄TeO₅ from the Materials Project", "solid Li₂Ba₅Te₃O₁₅ from the Materials Project"]}, "unpaired_electrons": {"0": 1, "-1": 0}, "capture_of_a_carrier": {"charge_before": 0, "captures": "electron", "zero_phonon_line_eV": 4.4, "relaxation_energy_eV": 1.2, "mean_phonon_energy_meV": 52, "huang_rhys_factor": 23.2, "classical_barrier_to_nonradiative_capture_eV": 2.14, "emission_peak_if_radiative_eV": 3.2, "emission_width_at_300_K_eV": 0.67}}, "ground_state": {"method": "r²SCAN", "program": "our DFT code", "energy_above_hull_meV_per_atom": 0, "magnetic_order": "none"}, "notes_on_the_results": {"notes": ["Aligned by the mean electrostatic potential, HSE06's valence-band top lies 0.81 eV below r²SCAN's, and its conduction-band bottom 0.29 eV above r²SCAN's, whose gap is 4.13 eV with the supercell's settings. These values leave out spin–orbit coupling, which hardly changes the ground state's gap. Unless it is said below, a deep level stays put while those edges move, so its depth changes by that edge's shift.", "The formation energies and levels are from single points in our DFT code with r²SCAN, at the same k-point, on the structures that VASP relaxed: the perfect cell's and the defect's at charges of +1 and −1, and also as the trapped hole distorts it. The elements' energies are our DFT code's too, as the chemical potentials are. The structures, the spins, the orbitals that decide which states count and the relaxation that follows a capture are VASP's. So are r²SCAN's own gap and band edges above, and the energy by which the perfect crystal traps a carrier, which therefore compares only roughly with the energies here.", "At the level (0/−1) the hole is localised on a single O (one with 4 Ba, 1 Li and 1 Te neighbours). Its energy is taken from the orbital that it empties, in the distorted cell with that orbital filled, since r²SCAN would spread it out, and moves with the valence-band top from r²SCAN to HSE06. It isn't known whether the defect can turn positive, since no starting structure put a second hole into the first one's distortion.", "At a charge of −1, it has 6 O at 2.22 to 2.30 Å, where Ca had 6 O at 2.27 Å. At a charge of 0 the defect has the localised hole. 62% of its orbital is on one O, with 25% on another O nearby. The first O's bond to Te, of 1.93 Å, lengthens by 0.04 Å, its bond to Li, of 2.22 Å, lengthens by 0.20 Å, and its 4 bonds to Ba, of 2.91 Å, lengthen by between 0.00 and 0.18 Å.", "At a charge of +1 it or the atoms near it can rearrange, but the best such structure that was found didn't come out stable: it has 5 O at 1.99 to 2.39 Å, where Ca had 6 O at 2.27 Å (of which 1 O is now 2.84 Å away), and lies 0.3 Å off the site, and 2 O atoms have moved 0.6 to 0.8 Å off their sites, and two O have formed a bond of 1.55 Å.", "At a charge of 0 the defect can capture an electron from the conduction-band bottom, which frees 4.40 eV. The atoms then move, by 3.0 amu^½ Å in mass-weighted distance, and give 1.20 eV to phonons, so the emission peaks at 3.20 eV. Of that relaxation, 0.37 eV is the correction for the cell's size, mostly for the ions' polarisation beyond it. The motion and its forces are only those within the cell. By the forces that set off that motion, the phonons' mean energy is 52 meV, and so the Huang–Rhys factor is 23. That makes the band 0.59 eV wide at half its height in the cold, and 0.67 eV at 300 K. The two states' parabolas cross 2.1 eV up, which is the classical barrier to capture without light. Any error in HSE06's gap passes into these energies. Stiff modes rule the phonons' mean energy, so the Huang–Rhys factor is a lower bound. The electron is taken from its band's edge, though by this method it first traps itself in this crystal, by 0.78 eV, which would lower the zero-phonon line by as much. In our tests in GaN, this method's emission peaks were 0.15 to 0.9 eV too low.", "By this method a hole also traps itself in the perfect crystal, by 0.47 eV, so no more than the rest of its depth binds it to the defect.", "O₂ is taken as no richer than at 1000 K and 1 bar, and all else is at 0 K. With the Fermi level less than 3.38 eV below the conduction-band bottom its energy is below zero, so it would form until it had pushed the Fermi level back.", "Only the nearest neighbours are listed, so longer bonds may be left out. HSE06 often makes so wide a gap too narrow, by a few tenths of an eV or, in the widest, by over 2 eV, so levels may lie further from one edge or both than is given, and one just inside the true gap may be missed. The edges' error also passes into the formation energies of charged states, and of those with a shallow or localised carrier.", "At one or more charges, the potentials at the distant atoms, on which the correction for the supercell's size is aligned, disagree among themselves. So that correction is unusually uncertain there, and the values that it's likeliest to spoil aren't given."]}, "run_times": {"this_property": ["Our DFT code, HSE06 single point with band energies (10 atoms, 4×4×4 k-mesh, bands at 1 k-point): 30 s on 16 vCPUs (AMD EPYC).", "Our DFT code, r²SCAN single point with band energies, 2 runs (10 atoms, 5×5×5 k-mesh): 4 s (bands at 4 k-points) and 11 s (bands at 16 k-points) on 4 vCPUs.", "Our DFT code, r²SCAN DFPT Γ-point phonons, permittivity and Born charges with their ground state (10 atoms, 4×4×4 k-mesh, further k-points of its own for the field's response): 63 s on 4 vCPUs (Intel Xeon Platinum 8488C).", "pydefect, finite-size charge corrections, 12 runs: 2 to 4 s each on 4 vCPUs, summing to 27 s.", "Our DFT code, r²SCAN single point, 4 runs (60 atoms, 1 k-point): from 14 s to 18 s (both of those: charged cell) on 4 vCPUs (Intel Xeon), summing to 63 s.", "Its runs, timed or not, include those on the perfect crystal, and any on an element, but not those behind its hull of competing phases."]}}